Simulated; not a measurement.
{"formula": "TiTcPtAl", "space_group": "F-43m", "property": "effective masses", "method": {"name": "r²SCAN without spin–orbit coupling or phonons, as the bare bands' conductivity masses, averaged over each edge's carriers at 300 K", "program": "The DFT code and BoltzTraP2 26.3.1"}, "notes": ["The distance to the next band is the least at one k-point, among the states within 0.1 eV of the edge.", "Spin–orbit coupling on its heavy atoms can change the masses markedly.", "Spin–orbit coupling splits a degenerate valence top, and in our tests on nine cubic crystals made the holes' density-of-states mass 1.8 times lighter.", "Coordinates of k are in the reciprocal axes of the conventional cell.", "The remaining notes are on the crystal's structure and ground state.", "The ground state's two gaps alone don't show whether spin–orbit coupling has inverted the bands.", "In an intermetallic compound, boride, carbide or silicide of a transition metal, the gap in r²SCAN can be too wide as well as too narrow."], "caution": "Some of these results are doubtful; see the notes after them.", "structure": {"cell": {"a": 6.129}, "sites": [["Ti", "4a", 0, 0, 0], ["Tc", "4c", 0.25, 0.25, 0.25], ["Pt", "4d", 0.75, 0.75, 0.75], ["Al", "4b", 0.5, 0.5, 0.5]], "relaxed_in": "r²SCAN", "starting_structure": "a calculated one from the Open Quantum Materials Database"}, "values": {"electron_mass_mₑ": 0.45, "electron_density_of_states_mass_mₑ": 3.4, "effective_density_of_conduction_states_at_300_K_per_cm3": 1.6e+20, "conduction_bottom_at": "near k = (0.41, 0, 0)", "distance_to_the_next_conduction_band_eV": 0.0, "hole_mass_mₑ": 0.22, "hole_density_of_states_mass_mₑ": 0.62, "effective_density_of_valence_states_at_300_K_per_cm3": 1.2e+19, "valence_top_at": "Γ", "distance_to_the_next_valence_band_eV": 0.0}, "ground_state": {"method": "r²SCAN", "program": "dft", "energy_above_hull_meV_per_atom": 0, "magnetic_order": "none"}, "notes_on_the_results": {"notes": ["The conduction band comes within 0.02 eV of its bottom at Γ too.", "Three bands meet at the valence top, to within 5 meV.", "The gap of these bands, 0.26 eV, is well under HSE06's with spin–orbit coupling, 0.68, so a light band's mass is probably too light."], "on_the_method": {"known_error": "These bands' gap is far from HSE06's, which our tests don't cover, and a light band's mass can then be off by a factor of two or more."}}, "run_times": {"this_property": ["r²SCAN single point with band energies, 7 runs (4 atoms, 7×7×7 k-mesh): from 5 s (bands at 2 k-points) to 16 s (bands at 320 k-points) on 4 vCPUs (Intel Xeon), summing to 75 s.", "BoltzTraP2, band interpolation and Boltzmann transport (4 atoms, 6 bands, 654 irreducible k-points): 51 s on 4 vCPUs (AMD EPYC).", "Together these used 8.4 vCPU-minutes."]}}